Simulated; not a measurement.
{"formula": "NaV3Br8", "space_group": "R-3m", "property": "electric field gradients and quadrupole couplings", "method": {"name": "r²SCAN+U+rVV10 (U = 1 eV on V)", "program": "dft", "known_error": "In our tests on 74 crystals, none a known magnet or with a U, 83 quadrupole couplings lay typically 10% from the measured ones, but small ones can be far off, and in four salts with nearly degenerate d orbitals Fe's Mössbauer splittings were mostly 1.6 to 3 times too large."}, "notes": ["The gradients are for atoms at rest. Vzz is the tensor's principal value of largest size. A coupling is the size of eQVzz/h, for the isotope's tabulated quadrupole moment Q (Stone, IAEA, INDC(NDS)-0833, 2021). A site's number counts its element's sites in the structure's order.", "The gradients are those of the magnetic state, whose order, uneven filling of the orbitals or slight distortion can give a site a gradient or an asymmetry that the structure's symmetry forbids. Where it makes a site's atoms differ, the largest is given. An NQR line leaves out the hyperfine field of that order, which would split it.", "The remaining notes are on the crystal's structure and ground state.", "r²SCAN+U+rVV10 can choose the wrong magnetic order, or give one to a crystal that really has none."], "caution": "Some of these results are doubtful; see the notes after them.", "structure": {"cell": {"a": 7.708, "c": 18.429}, "sites": [["Na", "3a", 0, 0, 0], ["V", "9e", 0.5, 0, 0], ["Br", "6c", 0, 0, 0.2528], ["Br", "18h", 0.1554, 0.8446, 0.5872]], "relaxed_in": "r²SCAN+U+rVV10 (U = 1 eV on V)", "starting_structure": "a guess, made by putting other elements into another crystal's structure, and relaxing or resizing it with learned potentials"}, "values": {"sites": {"Na": {"Vzz_1e21_V_per_m2": 0.14, "asymmetry": 0.01, "isotope": "23Na", "quadrupole_coupling_size_MHz": 0.341, "highest_NQR_line_MHz": 0.17}, "V": {"Vzz_1e21_V_per_m2": -1.48, "asymmetry": 0.14, "isotope": "51V", "quadrupole_coupling_size_MHz": 1.86, "highest_NQR_line_MHz": 0.398}, "Br1": {"Vzz_1e21_V_per_m2": -6.06, "asymmetry": 0.0, "Vzz_axis": "along c", "isotope": "79Br", "quadrupole_coupling_size_MHz": 45.3, "highest_NQR_line_MHz": 22.6}, "Br2": {"Vzz_1e21_V_per_m2": -13.7, "asymmetry": 0.6, "Vzz_axis": "towards a neighbouring Na", "isotope": "79Br", "quadrupole_coupling_size_MHz": 102, "highest_NQR_line_MHz": 54.0}}}, "ground_state": {"method": "r²SCAN+U+rVV10", "program": "dft", "energy_above_hull_meV_per_atom": 21, "magnetic_order": "ferromagnetic"}, "notes_on_the_results": {"notes": ["By Löwdin's projections, Br1's p orbital along the axis of Vzz holds 1.84 electrons, and the two across it 1.80 each on average; Br2's p orbital along the axis of Vzz holds 1.90 electrons, and the two across it 1.79 each on average. These counts move charge from anions to cations, so they compare only between sites with like neighbours, and to about 0.03 electron. In our tests an imbalance of under 0.2 electron followed the gradient poorly.", "At Na and V, a coarser mesh of k-points may change the gradient by up to a quarter, or by 0.04 × 10²¹ V/m² where it is small.", "The remaining notes are on the crystal's structure and ground state.", "The crystal's relaxation began in space group C2/m with 12 atoms in the primitive cell, and ended within 0.03 Å of the higher symmetry of space group R-3m.", "The electrons with a U may settle in several states, and this is the lowest that a search found in this cell.", "The ground state's Fermi level lies about 0.2 eV below a gap of about 2.1 eV, with 1 hole between them for every 12 atoms.", "The crystal comes out as a metal with its U, which suits insulators: a U favours moments, and an order of charges or orbitals that would open a gap can be missed."]}, "run_times": {"this_property": ["r²SCAN+U+rVV10 single point with electric field gradients, 2 runs (12 atoms, spin-polarised): 76 s (300 k-points) and 3.0 min (576 k-points) on 16 vCPUs (Intel Xeon).", "r²SCAN+U+rVV10 single point (12 atoms, 384 k-points, spin-polarised): 78 s on 16 vCPUs (Intel Xeon).", "Together these used 89 vCPU-minutes."]}}